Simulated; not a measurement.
{"formula": "Zr2Cr4Co3C3", "space_group": "C2/c", "property": "orbital make-up of the electronic states", "method": {"name": "r²SCAN, with Löwdin's projections of the states", "program": "our DFT code", "known_error": "In our tests on 61 crystals, our DFT code and VASP agreed within 0.05 eV on a centre and 1 point on a share nine times in ten, but another choice of orbitals often changes a share by 10 to 60% of itself, and typically moves a centre by 0.1 eV, or by 0.3 for an early metal's d and 0.7 for a metal's p."}, "notes": ["Our DFT code projects the states on free atoms' orbitals, made orthogonal by Löwdin's method, and our own script averages over energy, so counts and shares are approximate.", "A shell's centre is the mean energy of the middle 80% of its filled states, over all its element's atoms, and its marks are the means around their 10% and 90% points. Its count includes its share of the bonds, so a formally empty shell has one too.", "Energies are from the Fermi level, and states are counted down to −12 eV, or −17 for Zr 4d, Cr 3d and C 2p. A shell may have gaps between its marks, so its centre is a mean and needn't be a level. Weight in a distant band can pull a mark far out, and the centre too.", "Densities of states are of both spins, and are converged to about 5%, except beside narrow peaks and in dips. Those at the Fermi level are averaged over about 0.1 eV, so beside a steep edge they take in its tail.", "The rest of the states lies in shells that aren't named, such as most elements' outer s, or in no orbital, as between the atoms. Most metals' empty p shells aren't projected on, so their neighbours' counts and shares take in part of that weight.", "The remaining notes are on the crystal's structure and ground state.", "r²SCAN puts the magnetic metals Cr, Fe and Co too low in energy beside many of their compounds, so one that has been made can seem unstable, most of all where that element is among its competing phases.", "r²SCAN can give a metal moments that are too large, or that the real one lacks, and can choose the wrong order."], "caution": "The crystal's structure or ground state is in some doubt; see the notes after the results.", "structure": {"cell": {"a": 8.814, "b": 5.101, "c": 12.84, "beta": 104}, "sites": [["Zr", "8f", 0.0389, 0.0819, 0.8809], ["Cr", "8f", 0.1114, 0.4089, 0.0816], ["Cr", "8f", 0.2254, 0.4202, 0.4184], ["Co", "4e", 0, 0.4182, 0.25], ["Co", "8f", 0.2501, 0.1665, 0.2503], ["C", "4c", 0.25, 0.25, 0], ["C", "8f", 0.0871, 0.2614, 0.4999]], "relaxed_in": "r²SCAN", "starting_structure": "a calculated one from the Open Quantum Materials Database"}, "values": {"filled_shells": {"Zr 4d": {"electrons_per_atom": 3.0, "centre_eV": -3.06, "lower_mark_eV": -7.6, "upper_mark_eV": -0.7}, "Cr 3d": {"electrons_per_atom": 5.1, "centre_eV": -2.53, "lower_mark_eV": -6.0, "upper_mark_eV": -0.5}, "Co 3d": {"electrons_per_atom": 7.7, "centre_eV": -2.52, "lower_mark_eV": -4.0, "upper_mark_eV": -0.8}, "C 2p": {"electrons_per_atom": 3.2, "centre_eV": -4.58, "lower_mark_eV": -6.2, "upper_mark_eV": -2.7}}, "states_at_the_fermi_level_per_eV_per_atom": 0.6, "mean_states_per_eV_per_atom_in_ranges_from_the_fermi_level": {"−1.5 to 0 eV": 0.85, "−0.3 to 0 eV": 0.7, "0 to 0.3 eV": 0.7, "0 to 1.5 eV": 0.81}, "shares_at_the_fermi_level_percent": {"Cr 3d": 43, "Co 3d": 34, "Zr 4d": 12, "C 2p": 4, "the rest": 7}, "states_at_the_fermi_level_per_eV_per_atom_of_its_element": {"Zr 4d": 0.44, "Cr 3d": 0.76, "Co 3d": 0.82, "C 2p": 0.096}}, "ground_state": {"method": "r²SCAN", "program": "our DFT code", "energy_above_hull_meV_per_atom": 127, "magnetic_order": "ferromagnetic", "kind_of_order_is_decided_in_this_method": false}, "notes_on_the_results": {"notes": ["Within 1.5 eV of the Fermi level the density of states, per eV and atom and averaged over about 0.1 eV, is highest (1.09) at the lower end of that range. Within 1.5 eV of the Fermi level it is lowest (0.60) at the Fermi level.", "The remaining notes are on the crystal's structure and ground state.", "The magnetic order is undecided, since the lowest states are too close to rank with confidence."]}, "run_times": {"this_property": ["Our DFT code, r²SCAN single point with density of states (24 atoms, 8×8×8 k-mesh, 15×15×15 k-mesh for the density of states, spin-polarised): 26 min on 16 vCPUs (Intel Xeon)."]}}